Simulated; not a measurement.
{"formula": "NiPtSbO6", "space_group": "P4_2nm", "property": "orbital make-up of the electronic states", "method": {"name": "r²SCAN+U (U = 2.4 eV on Ni), with Löwdin's projections of the states", "program": "our DFT code", "known_error": "In our tests on eleven compounds of Cr to Ni, VASP's U, which acts on other orbitals than our DFT code's, gave the d states 1 to 9 points more of the valence edge, in one made the lowest empty state another band's, and moved the d states' centre up by up to 0.4 eV and the anion's p down by up to 0.6 in the five where those were compared, while another choice of orbitals often changes a share by 10 to 60% of itself."}, "notes": ["Our DFT code projects the states on free atoms' orbitals, made orthogonal by Löwdin's method, and our own script averages over energy, so counts and shares are approximate.", "A shell's centre is the mean energy of the middle 80% of its filled states, over all its element's atoms, and its marks are the means around their 10% and 90% points. Its count includes its share of the bonds, so a formally empty shell has one too.", "What a shell has below the lowest energy that is counted, as in the 2s bands of N, O and F, is left out, so its count can be short.", "Energies are from the Fermi level, and states are counted down to −12 eV, or −17 for Sb 5s. A shell may have gaps between its marks, so its centre is a mean and needn't be a level. Weight in a distant band can pull a mark far out, and the centre too.", "The U lowers the filled states of the shell that it acts on and raises the empty ones, so these figures depend on its size.", "Densities of states are of both spins, and are converged to about 5%, except beside narrow peaks and in dips. Those at the Fermi level are averaged over about 0.1 eV, so beside a steep edge they take in its tail.", "The rest of the states lies in shells that aren't named, such as most elements' outer s, or in no orbital, as between the atoms. Most metals' empty p shells aren't projected on, so their neighbours' counts and shares take in part of that weight.", "These states are calculated without spin–orbit coupling, which would split Pt 5d and Sb 5p.", "The remaining notes are on the crystal's structure and ground state.", "r²SCAN+U can choose the wrong magnetic order, or give one to a crystal that really has none."], "caution": "The crystal's structure or ground state is in some doubt; see the notes after the results.", "structure": {"cell": {"a": 4.59, "c": 9.316}, "sites": [["Ni", "2a", 0, 0, 0], ["Pt", "2a", 0, 0, 0.3346], ["Sb", "2a", 0, 0, 0.6686], ["O", "4c", 0.1913, 0.1913, 0.5005], ["O", "4c", 0.1936, 0.1936, 0.1694], ["O", "4c", 0.198, 0.198, 0.8333]], "relaxed_in": "r²SCAN+U (U = 2.4 eV on Ni)", "starting_structure": "a calculated one from the Alexandria database"}, "values": {"filled_shells": {"Ni 3d": {"electrons_per_atom": 8.1, "centre_eV": -2.86, "lower_mark_eV": -5.7, "upper_mark_eV": -1.0}, "Pt 5d": {"electrons_per_atom": 7.4, "centre_eV": -4.47, "lower_mark_eV": -7.3, "upper_mark_eV": -0.8}, "Sb 5s": {"electrons_per_atom": 0.7, "centre_eV": -8.79, "lower_mark_eV": -9.7, "upper_mark_eV": -3.9}, "Sb 5p": {"electrons_per_atom": 1.0, "centre_eV": -5.57, "lower_mark_eV": -7.6, "upper_mark_eV": -2.1}, "O 2p": {"electrons_per_atom": 5.0, "centre_eV": -3.61, "lower_mark_eV": -7.1, "upper_mark_eV": -0.9}}, "states_at_the_fermi_level_per_eV_per_atom": 0.21, "mean_states_per_eV_per_atom_in_ranges_from_the_fermi_level": {"−1.5 to 0 eV": 0.64, "−0.3 to 0 eV": 0.39, "0 to 0.3 eV": 0.32, "0 to 1.5 eV": 0.074}, "shares_at_the_fermi_level_percent": {"O 2p": 58, "Pt 5d": 30, "Ni 3d": 9, "Sb 5p": 1, "the rest": 2}, "states_at_the_fermi_level_per_eV_per_atom_of_its_element": {"Ni 3d": 0.16, "Pt 5d": 0.57, "Sb 5s": 0.001, "Sb 5p": 0.011, "O 2p": 0.18}}, "ground_state": {"method": "r²SCAN+U", "program": "our DFT code", "energy_above_hull_meV_per_atom": 30, "magnetic_order": "ferromagnetic"}, "notes_on_the_results": {"notes": ["Within 1.5 eV of the Fermi level the density of states, per eV and atom and averaged over about 0.1 eV, is highest (0.94) at the lower end of that range. Within 1.5 eV of the Fermi level it is lowest (0.000) at +1.05 eV.", "The remaining notes are on the crystal's structure and ground state.", "The electrons with a U may settle in several states, and this is the lowest that a search found in this cell.", "The crystal comes out as a metal with its U, which suits insulators: a U favours moments, and an order of charges or orbitals that would open a gap can be missed."]}, "run_times": {"this_property": ["Our DFT code, r²SCAN+U single point with density of states (18 atoms, 256 k-points, 1,372-point k-mesh for the density of states, spin-polarised): 94 s on 16 vCPUs (AMD EPYC)."]}}